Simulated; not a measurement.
{"formula": "Ca2Ni5Si4", "space_group": "Fmmm", "property": "optical response and colour of a metal", "method": {"name": "r²SCAN", "program": "dft", "known_error": "In our tests on 21 metals, its reflectance near 633 nm missed the measured one by 4 percentage points in the median, but by 19 to 28 in copper, TiN and AuAl₂, and in an earlier test by 38 in VN."}, "notes": ["The spectrum is that of independent particles, without local fields or spin–orbit coupling. The free electrons' damping isn't calculated, but taken as 0.1 eV. The transitions between bands are smeared by 0.1 eV, and their lifetimes, which would smooth peaks and dips, are left out.", "A reflectance is a flat surface's at normal incidence, and the colour is that of its mirror reflection in daylight. They and ε are means over polarisations. The film is free-standing and has that mean ε, and the sunlight is AM1.5G. The sphere is far smaller than the wavelength, and a value for a range is a mean over photon energy.", "The lowest plasmon is taken as the first energy at which ε₁ rises through zero with an ε₂ under 2, or under 5 if that zero is sharp. The strongest peak of energy loss can lie far higher. Over 8 eV ε₁ often grazes zero, so the plasmon can be many eV wide, and another zero could have counted. Its energy hasn't been tested against measurement."], "structure": {"cell": {"a": 5.244, "b": 9.316, "c": 13.444}, "sites": [["Ca", "8i", 0, 0, 0.3638], ["Ni", "4a", 0, 0, 0], ["Ni", "8e", 0.25, 0.25, 0], ["Ni", "8f", 0.25, 0.25, 0.25], ["Si", "16m", 0, 0.1591, 0.1277]], "relaxed_in": "r²SCAN", "starting_structure": "a calculated one from the Alexandria database"}, "values": {"unscreened_plasma_energy_of_free_electrons_eV": 3.58, "least_unscreened_plasma_energy_over_polarisations_eV": 3.1, "polarisation_of_plasmon_and_onset": "along c", "lowest_plasmon_eV": 16.82, "interband_onset_eV": null, "reflectance_percent": {"450 nm": 43, "550 nm": 44, "633 nm": 48, "650 nm": 50}, "permittivity_at_633_nm": {"ε1": -2.1, "ε2": 10}, "interband_ε2": {"0.5 eV": 91, "0.75 eV": 38, "1 eV": 29, "1.25 eV": 18, "1.5 eV": 14, "2 eV": 10, "3 eV": 9.1, "5 eV": 7.7}, "plasmonic_quality_−ε1/ε2_at_633_nm": 0.2, "colour_CIELAB": {"L*": 73, "a*": 3, "b*": 2, "C*": 4}, "sunlight_absorbed_by_an_opaque_piece_percent": 45, "daylight_through_a_10_nm_film_percent": 40, "width_of_hyperbolic_range_eV": 0.0, "absorption_of_a_small_sphere_in_water_um2_per_um3": {"400 to 700 nm": 21, "700 to 1350 nm": 7.2}, "mean_interband_ε2_from_800_to_2500_nm": 33}, "ground_state": {"method": "r²SCAN", "program": "dft", "energy_above_hull_meV_per_atom": 63, "magnetic_order": "none"}, "notes_on_the_results": {"notes": ["The free electrons' plasma energy is 3.58 eV (3.4 along a, 3.1 along b and 4.1 along c). The plasmon is given for light polarised along c, where the crystal conducts best. That polarisation's ε₁ first rises through zero at 5.64 eV, but with an ε₂ of 5.5 that is too damped to count as a plasmon. The lowest zero that is sharp, or has little loss, is the plasmon at 16.82 eV.", "For light polarised along c, the ε₂ of the transitions between bands is already over 1 at 0.3 eV, the lowest energy that is looked at, so no onset is given. A clear window, in which it stays under 1 just above the plasmon, is looked for only where the plasmon lies under 5 eV.", "At 633 nm, by axis, ε is 2.7 + 10i along a, 0.88 + 9.6i along b and −9.7 + 11i along c. Depending on the polarisation, it reflects 38% along a, 40% along b and 66% along c, a contrast of 28 points.", "The absorption of a small sphere of it in water has no strong, clear peak between 0.5 and 5 eV, but rises to 53 μm² per μm³ by 5 eV. The sphere's plasmon needs ε₁ near −3.5 and a small ε₂.", "From 1.32 eV to 5.63 eV, ε₁ is negative for one polarisation and positive for another, and that is the widest of several such stretches. But to count as hyperbolic it has to be larger in size than ε₂ in both, and no such range is 0.05 eV wide. Within that stretch it comes nearest at 2.08 eV, where ε is 4.0 + 11i along a, 1.6 + 9.8i along b and −7.6 + 11i along c."]}, "run_times": {"this_property": ["r²SCAN single point with independent-particle optics (11 atoms, 480 k-points, 240-point k-mesh for the optics, 151 bands, k·p interpolation between the k-points): 3.6 min on 4 vCPUs (Intel Xeon)."]}}